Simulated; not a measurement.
{"formula": "C18H12Br5Fe2N6S6", "space_group": "R3", "property": "orbital make-up of the electronic states", "method": {"name": "r²SCAN+rVV10, with Löwdin's projections of the states", "program": "our DFT code", "known_error": "In our tests on 61 crystals, our DFT code and VASP agreed within 0.05 eV on a centre and 1 point on a share nine times in ten, but another choice of orbitals often changes a share by 10 to 60% of itself, and typically moves a centre by 0.1 eV, or by 0.3 for an early metal's d and 0.7 for a metal's p."}, "notes": ["Our DFT code projects the states on free atoms' orbitals, made orthogonal by Löwdin's method, and our own script averages over energy, so counts and shares are approximate.", "A shell's centre is the mean energy of the middle 80% of its filled states, over all its element's atoms, and its marks are the means around their 10% and 90% points. Its count includes its share of the bonds, so a formally empty shell has one too.", "Energies are from the valence-band top, and states are counted down to −12 eV. A shell may have gaps between its marks, so its centre is a mean and needn't be a level. Weight in a distant band can pull a mark far out, and the centre too.", "The shares of the highest filled and the lowest empty state are means over any states that are degenerate with them. Those within 0.3 eV can differ, since a flatter band nearby can outweigh that state.", "The rest of the states lies in shells that aren't named, such as most elements' outer s, or in no orbital, as between the atoms. Most metals' empty p shells aren't projected on, so their neighbours' counts and shares take in part of that weight.", "These states are calculated without spin–orbit coupling, which would split Br 4p.", "The remaining notes are on the crystal's structure and ground state.", "Without a U, the gap in r²SCAN+rVV10 of a compound with moments on an open d shell can be several times too narrow.", "r²SCAN+rVV10 can choose the wrong magnetic order, or give one to a crystal that really has none."], "caution": "Some of these results are doubtful; see the notes after them.", "structure": {"cell": {"a": 11.999, "c": 17.601}, "sites": [["Fe", "3a", 0, 0, 0.0009], ["Fe", "3a", 0, 0, 0.3571], ["C", "9b", 0.0038, 0.1733, 0.4819], ["C", "9b", 0.0446, 0.7085, 0.2706], ["C", "9b", 0.055, 0.8045, 0.3171], ["C", "9b", 0.066, 0.5402, 0.0527], ["C", "9b", 0.1702, 0.3745, 0.4276], ["C", "9b", 0.195, 0.1126, 0.232], ["N", "9b", 0.0449, 0.1531, 0.4171], ["N", "9b", 0.1417, 0.1233, 0.2948], ["H", "9b", 0.0145, 0.7728, 0.6104], ["H", "9b", 0.165, 0.0671, 0.5174], ["H", "9b", 0.1665, 0.0228, 0.2032], ["H", "9b", 0.1929, 0.098, 0.7474], ["S", "9b", 0.0019, 0.4146, 0.1751], ["S", "9b", 0.0779, 0.7243, 0.864], ["Br", "3a", 0, 0, 0.6458], ["Br", "3a", 0, 0, 0.8677], ["Br", "9b", 0.0399, 0.2021, 0.0426]], "relaxed_in": "r²SCAN+rVV10", "starting_structure": "a measured one from the Crystallography Open Database"}, "values": {"filled_shells": {"Fe 3d": {"electrons_per_atom": 6.3, "centre_eV": -2.76, "lower_mark_eV": -5.6, "upper_mark_eV": 0.0}, "C 2p": {"electrons_per_atom": 2.7, "centre_eV": -6.18, "lower_mark_eV": -10.8, "upper_mark_eV": -1.8}, "N 2p": {"electrons_per_atom": 3.5, "centre_eV": -5.95, "lower_mark_eV": -10.4, "upper_mark_eV": -3.0}, "H 1s": {"electrons_per_atom": 0.7, "centre_eV": -7.86, "lower_mark_eV": -11.0, "upper_mark_eV": -5.6}, "S 3p": {"electrons_per_atom": 3.7, "centre_eV": -4.72, "lower_mark_eV": -8.8, "upper_mark_eV": -2.5}, "Br 4p": {"electrons_per_atom": 5.6, "centre_eV": -2.19, "lower_mark_eV": -4.0, "upper_mark_eV": -0.9}}, "shares_within_0.3_eV_of_the_valence_band_top_percent": {"Fe 3d": 83, "C 2p": 10, "S 3p": 5, "N 2p": 1, "the rest": 1}, "shares_within_0.3_eV_of_the_conduction_band_bottom_percent": {"Fe 3d": 80, "Br 4p": 18, "the rest": 2}, "shares_of_the_highest_filled_state_percent": {"Fe 3d": 87, "C 2p": 6, "S 3p": 4, "N 2p": 1, "the rest": 1}, "shares_of_the_lowest_empty_state_percent": {"Fe 3d": 83, "Br 4p": 15, "the rest": 1}, "other_spins_edge_below_the_valence_band_top_eV": 0.01, "other_spins_edge_above_the_conduction_band_bottom_eV": 1.54, "top_and_bottom_have_opposite_spins": false}, "ground_state": {"method": "r²SCAN+rVV10", "program": "our DFT code", "energy_above_hull_meV_per_atom": 238, "magnetic_order": "ferromagnetic", "kind_of_order_is_decided_in_this_method": false}, "notes_on_the_results": {"notes": ["What a shell has below the lowest energy that is counted, as in the 2s bands of N, O and F, is left out, so its count can be short. That limit may run through a band here, so the marks and centres of C 2p, N 2p and H 1s may depend on it.", "The remaining notes are on the crystal's structure and ground state.", "The magnetic order is undecided, since the lowest states are too close to rank with confidence. The spins lie 9.1 Å or more apart and hardly couple, so they would be paramagnetic at all but the lowest temperatures."]}, "run_times": {"this_property": ["Our DFT code, r²SCAN+rVV10 single point with density of states (49 atoms, 4×4×4 k-mesh, 7×7×7 k-mesh for the density of states, spin-polarised): 7.6 min on 16 vCPUs (Intel Xeon)."]}}